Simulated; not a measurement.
{"formula": "TlSr3RhO6", "space_group": "R-3c", "property": "refractive index and optical absorption", "method": {"name": "r²SCAN by independent particles, moved to HSE06's gap, without excitons, local fields, phonons or spin–orbit coupling", "program": "dft"}, "notes": ["The onsets share the error of HSE06's gap. In our tests on 13 compounds of Ru, Rh or Os without moments, to which it gave under 2.3 eV, HSE06's gap was always wider than the measured one, by 0.35 eV on average."], "caution": "Some of these results are doubtful; see the notes after them.", "values": {"refractive_index_at_long_wavelengths": 2.25, "electronic_permittivity": 5.08, "refractive_index_at_589_nm": 2.42, "refractive_index_at_589_nm_by_polarisation": {"across c": 2.23, "along c": 2.78}, "birefringence_at_long_wavelengths": 0.366, "birefringence_at_589_nm": 0.554, "abbe_number": null, "onset_of_direct_absorption_at_1_per_μm_eV": 2.71, "onset_above_band_gap_eV": 0.8, "onset_of_direct_absorption_at_10_per_μm_eV": 2.89, "direct_absorption_at_589_nm_per_μm": 0.043, "efficiency_of_an_ideal_solar_cell_0.5_μm_thick_by_direct_absorption_percent": 8.5}, "structure": {"cell": {"a": 9.594, "c": 11.82}, "sites": [["Tl", "6a", 0, 0, 0.25], ["Sr", "18e", 0.3675, 0, 0.25], ["Rh", "6b", 0, 0, 0], ["O", "36f", 0.0206, 0.1774, 0.3917]], "relaxed_in": "r²SCAN", "starting_structure": "a guess, made by putting other elements into another crystal's structure, and relaxing or resizing it with learned potentials"}, "ground_state": {"method": "r²SCAN", "program": "dft", "energy_above_hull_meV_per_atom": 0, "magnetic_order": "none"}, "notes_on_the_results": {"notes": ["The shift to HSE06's gap, of 1.05 eV, is probably set by d or f levels. It would then be false for the other transitions, and this spectrum far from the real one.", "Every transition is moved up by 1.05 eV, which makes the least direct gap 2.05 eV, as in HSE06. The band gap in HSE06 is 1.91 eV, and without phonons nothing is absorbed between the two.", "The transition across r²SCAN's least direct gap, at Γ, is forbidden or nearly so: its Kane energy 2|p|²/m is under 0.01 eV. The first transition at that point whose mean Kane energy is 1 eV or more lies 1.51 eV higher.", "Direct absorption that is under 1 per μm, but can still matter in a thick piece, begins at the least direct gap of 2.05 eV.", "The polarisations' onsets lie close together: their spread, from where one reaches 1 per μm to where all do, is 0.05 eV.", "Up to 9 eV, the mean ε₂, smoothed by 0.1 eV, has peaks of 5.9 at 3.3 eV, 2.1 at 4.8 eV, 6.2 at 5.8 eV and 7.7 at 7.3 eV.", "Light of 589 nm lies above the direct gap, so the index there is the real part of a complex one, which we haven't tested and which can change fast with the wavelength. The mean index rises by 0.1994 from 656 to 486 nm, for an Abbe number of 7.2, which doesn't count, since the crystal absorbs at or near those wavelengths.", "Sunlight (AM1.5G) offers 16.6 mA/cm² above the band gap of 1.91 eV, of which a film 500 nm thick on a mirror, with no reflection at its front, absorbs 5.8 by direct transitions. With only the radiative loss of a perfect absorber with that gap, a film's efficiency would be 8.5%. That is as uncertain as the absorption near the edge.", "The shift exceeds the gap that it corrects, so the strength of the absorption near the edge is uncertain. If p, d or f levels of Tl form a band edge, spin–orbit coupling mixes them, which can brighten a weak or forbidden transition, though not one that parity forbids.", "Spin–orbit coupling, which is left out, narrows the least direct gap by 0.07 eV, and may move the onsets by as much.", "The remaining notes are on the crystal's structure and ground state.", "In our tests on compounds of Rh, Ir, Pd, Pt or Au with oxygen or a halogen, so narrow a gap in r²SCAN was typically 45 to 65% narrower than HSE06's, which may itself be too wide."], "on_the_method": {"known_error": "In our test on pyrite, in which so large a shift was set by d levels, this method put the edge of absorption over 1 eV too high."}}, "run_times": {"this_property": ["HSE06 single point with band energies (22 atoms, 54 k-points, bands at 2 k-points): 52 s on 16 vCPUs (Intel Xeon).", "r²SCAN single point with independent-particle optics (22 atoms, 108 k-points, 203 bands, k·p interpolation between the k-points): 1.9 min on 4 vCPUs (Intel Xeon).", "r²SCAN single point with independent-particle optics (22 atoms, 108 k-points, 1 k-point for the optics, 69 empty bands): 35 s on 4 vCPUs (Intel Xeon).", "Together these used 24 vCPU-minutes."]}}